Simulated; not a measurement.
{"material": "amorphous SiO₂/largely crystalline HfO₂ with an oxide layer of 50% Ba and 50% In", "family": "dipole layers between amorphous silica and largely crystalline hafnia", "design": {"dopant": "In", "codopant": "Ba", "share": 50}, "added_cations_1e14_per_cm2": {"Ba": 3.63, "In": 3.63}, "method": "Learned potentials made this structure. NEP89 quenched the two films, and PET-MAD relaxed them, and then, with every mass set to 25 u, melted the middle of the stack at 5000 K, held it at 3200 K for 4.5 ps, cooled it to 1400 K in 9 ps and then to 100 K, and relaxed it. r²SCAN at 500 eV (PAW, Γ point, dipole correction) then relaxed it for up to 12 steps, towards 0.12 eV/Å. Atoms tagged 0 stayed where the potentials put them, and those tagged 2 moved as one body. The undoped stacks' and crystalline oxides' values were calculated beforehand in the DFT code, with the same PAW files. A threshold shift is the vacuum step of a blank, which is the same stack with a layer of HfO₂, less this stack's.", "check_against_measurements": "This method missed its check: for six elements, differences between mean shifts were 0.32 V off, where 0.25 was allowed and predicting no change gives 0.44. That supports a large change's direction, and not its size. The other quantities are unchecked. No measured shift was compared for Ba. No measured shift was compared for In.", "limits": "There is no silicon channel, gate metal or fixed charge, and the layer was put at the interface by hand. The potentials have no explicit long-range electrostatics. PET-MAD's energies favour large dipoles more than r²SCAN's do, so it probably exaggerates differences between layers. The slab's free faces can set its gap. The melt's height is fixed by an assumed volume for each oxide, which the added thickness mostly repeats.", "note": "This is one small glass. Its step scatters from glass to glass by 0.6 to 1.2 V, depending on the layer, so only the mean of many is a prediction. A state's shares are as the DFT code divides it among the atoms, and another division would give other shares.", "zero_of_the_shifts": "The blank only adds HfO₂ to HfO₂, which should shift nothing, yet its vacuum step lies 0.26 ± 0.05 V from that of the stack with no layer, for an unknown cause. So the zero of these shifts is unsure by about that much, and those from the blank were mostly more negative than the measured ones.", "threshold_shift_of_all_cells_V": {"mean": -0.942, "standard_error": 0.076, "cells": 127, "mean_from_the_stack_with_no_layer": -0.672}, "r2SCAN": {"vacuum_step_hafnia_less_silica_eV": -2.337, "slab_gap_eV": 2.81, "highest_filled_state_shares": {"O": 0.94, "Si": 0.04, "Hf": 0.0, "Ba": 0.02, "In": 0.0}, "lowest_empty_state_shares": {"O": 0.54, "Si": 0.02, "Hf": 0.28, "Ba": 0.02, "In": 0.15}, "threshold_shift_V": 0.812, "largest_force_left_eV_per_angstrom": 0.112, "dopants": {"Ba": {"effective_coordination_number": 5.14, "oxygen_bond_angstrom": 2.651, "share_of_its_oxygens_on_Si": 0.55, "share_of_its_oxygens_on_Hf": 0.41}, "In": {"effective_coordination_number": 4.58, "oxygen_bond_angstrom": 2.114, "share_of_its_oxygens_on_Si": 0.38, "share_of_its_oxygens_on_Hf": 0.56}}, "Si_O_Si_bridges": 44, "oxygens_on_one_Si": 9, "O_O_bonds": 0}, "structure_from_the_learned_potentials": {"cell_angstrom": [10.5, 10.5, 29.0], "elements": "O Si Si O O O Si O O O O Si O Si Si O Si Si O O O Si Si O O O O O O O O O Si O O O Si Si O O O Si O O O O Si O Si O Si O O O O Si O O Si Si O O Si Si O O Si O Si O O O Hf O O Hf O O Hf O O O Hf Hf Hf O O Hf O O Hf O O Hf O O O Hf O O O O O O Hf Hf O O O O O O O O O O O Hf Hf O O O O O O Hf Hf O O Hf O O Hf Hf Hf O O O O Hf O Hf Hf Hf Ba O O O Ba Ba In O O O O In O In In O Ba O", "tags": "110111100111101011111011101101111001010000000011000001100111110010010000122122112221122122111222111111122111211212221221112122122211222221111221111111111111111111", "positions_angstrom": [[1.433, 2.468, 9.577], [1.819, 8.055, 9.335], [0.545, 3.571, 8.716], [0.295, 2.718, 12.276], [10.2, 3.94, 10.073], [4.651, 3.358, 11.544], [4.27, 1.731, 11.889], [4.433, 6.752, 5.129], [5.133, 9.379, 5.624], [6.025, 9.563, 10.186], [4.841, 5.511, 9.34], [5.965, 4.22, 11.55], [7.242, 9.982, 12.602], [8.955, 9.348, 6.765], [5.898, 7.177, 12.53], [5.259, 4.156, 5.184], [1.129, 7.336, 12.209], [7.266, 9.199, 11.166], [8.623, 9.496, 10.368], [4.824, 1.338, 10.264], [7.11, 3.811, 12.704], [8.358, 6.497, 8.019], [3.401, 9.124, 11.667], [5.85, 10.33, 14.94], [3.008, 2.313, 12.935], [4.256, 7.725, 7.566], [8.92, 6.538, 9.472], [1.793, 5.855, 12.449], [6.817, 6.023, 7.942], [5.527, 1.484, 12.96], [7.168, 7.642, 11.599], [6.25, 7.178, 14.078], [5.834, 0.48, 9.358], [9.848, 2.943, 7.741], [9.446, 10.3, 7.979], [4.646, 8.176, 12.185], [4.066, 5.213, 5.563], [0.217, 2.461, 10.716], [5.896, 3.523, 7.595], [5.955, 1.586, 5.669], [10.474, 4.151, 5.452], [6.244, 3.152, 6.049], [1.408, 8.662, 7.802], [2.59, 8.597, 5.561], [10.284, 9.016, 5.84], [8.441, 7.936, 7.339], [7.486, 3.222, 14.192], [9.789, 1.223, 10.316], [6.064, 0.06, 6.283], [7.864, 3.404, 5.862], [1.165, 8.214, 6.269], [2.559, 4.74, 5.115], [1.379, 4.453, 7.618], [7.389, 1.051, 9.262], [2.22, 8.5, 12.649], [1.242, 4.994, 6.066], [0.971, 6.608, 6.098], [2.47, 6.59, 9.075], [6.566, 0.497, 13.67], [8.826, 0.294, 9.403], [3.592, 0.144, 12.091], [6.788, 4.214, 10.106], [9.262, 3.897, 6.527], [3.867, 6.323, 8.356], [2.954, 8.983, 10.095], [5.434, 0.229, 7.783], [4.122, 8.143, 5.968], [0.817, 7.697, 10.597], [6.134, 4.733, 8.656], [9.126, 5.378, 7.169], [7.634, 10.082, 6.126], [3.843, 5.244, 7.162], [3.803, 7.937, 18.702], [5.536, 7.659, 22.068], [5.534, 10.382, 21.875], [10.253, 10.357, 16.806], [9.035, 7.658, 22.067], [7.287, 5.172, 23.83], [0.666, 7.224, 18.272], [9.912, 3.687, 19.877], [9.038, 10.382, 21.875], [0.285, 2.732, 23.88], [9.035, 3.88, 23.456], [9.129, 1.996, 19.188], [8.463, 9.256, 19.976], [3.784, 5.173, 23.83], [9.033, 2.408, 22.067], [3.207, 4.536, 17.236], [3.784, 7.981, 23.882], [7.285, 2.731, 23.885], [8.906, 5.364, 19.37], [1.61, 0.425, 17.645], [7.838, 1.576, 14.018], [9.037, 9.129, 23.458], [0.286, 7.981, 23.881], [0.286, 10.423, 23.832], [9.792, 5.706, 17.448], [1.47, 3.965, 20.047], [0.31, 0.314, 14.96], [9.281, 7.603, 19.246], [7.959, 3.738, 18.324], [0.508, 5.882, 20.024], [1.071, 3.18, 15.058], [0.284, 5.173, 23.83], [2.036, 3.879, 23.456], [6.068, 3.119, 17.344], [4.199, 6.683, 20.174], [8.401, 9.588, 16.389], [7.285, 10.422, 23.832], [1.845, 8.602, 19.282], [4.058, 9.9, 19.055], [9.037, 5.132, 21.872], [3.636, 1.396, 20.294], [2.036, 10.382, 21.875], [5.536, 5.133, 21.874], [5.536, 2.408, 22.069], [5.664, 2.949, 19.419], [5.536, 3.879, 23.457], [7.285, 6.544, 22.356], [4.097, 2.806, 16.9], [7.518, 1.171, 20.249], [0.602, 1.577, 20.17], [2.036, 2.407, 22.067], [0.347, 8.404, 16.75], [3.785, 2.732, 23.883], [3.785, 1.292, 22.358], [5.524, 0.804, 19.613], [7.286, 7.981, 23.884], [2.034, 5.133, 21.873], [2.036, 9.129, 23.457], [6.464, 3.411, 15.389], [3.085, 5.032, 15.298], [0.284, 6.543, 22.356], [5.536, 9.129, 23.458], [0.284, 1.293, 22.357], [2.035, 7.659, 22.065], [3.785, 10.423, 23.833], [1.399, 3.912, 17.986], [6.701, 9.39, 19.202], [2.131, 0.162, 19.504], [8.971, 3.772, 14.62], [7.284, 1.293, 22.358], [3.785, 6.544, 22.356], [5.308, 4.9, 19.787], [9.034, 5.612, 11.57], [9.614, 1.914, 17.232], [4.934, 8.243, 17.072], [6.134, 1.094, 17.688], [3.075, 1.089, 15.281], [8.807, 7.464, 15.073], [10.254, 3.824, 16.588], [5.225, 5.053, 17.752], [9.552, 10.401, 18.891], [2.573, 6.624, 17.659], [10.279, 7.416, 13.057], [2.259, 4.148, 13.53], [7.151, 5.98, 20.151], [10.14, 1.964, 14.057], [6.436, 9.661, 16.895], [3.34, 4.31, 19.515], [3.767, 7.415, 14.928], [5.53, 5.703, 12.009]]}, "structure_after_r2SCAN": {"cell_angstrom": [10.5, 10.5, 29.0], "elements": "O Si Si O O O Si O O O O Si O Si Si O Si Si O O O Si Si O O O O O O O O O Si O O O Si Si O O O Si O O O O Si O Si O Si O O O O Si O O Si Si O O Si Si O O Si O Si O O O Hf O O Hf O O Hf O O O Hf Hf Hf O O Hf O O Hf O O Hf O O O Hf O O O O O O Hf Hf O O O O O O O O O O O Hf Hf O O O O O O Hf Hf O O Hf O O Hf Hf Hf O O O O Hf O Hf Hf Hf Ba O O O Ba Ba In O O O O In O In In O Ba O", "tags": "110111100111101011111011101101111001010000000011000001100111110010010000122122112221122122111222111111122111211212221221112122122211222221111221111111111111111111", "positions_angstrom": [[1.423, 2.451, 9.556], [1.819, 8.068, 9.299], [0.545, 3.571, 8.716], [0.344, 2.776, 12.223], [10.191, 3.941, 10.055], [4.612, 3.4, 11.414], [4.267, 1.754, 11.75], [4.433, 6.752, 5.129], [5.133, 9.379, 5.624], [6.016, 9.584, 10.175], [4.844, 5.514, 9.341], [5.94, 4.236, 11.463], [7.271, 9.983, 12.546], [8.955, 9.348, 6.765], [5.862, 7.184, 12.463], [5.259, 4.156, 5.184], [1.076, 7.393, 12.118], [7.272, 9.189, 11.121], [8.625, 9.474, 10.323], [4.767, 1.354, 10.153], [7.129, 3.806, 12.545], [8.358, 6.497, 8.019], [3.389, 9.14, 11.591], [5.72, 10.413, 14.746], [2.986, 2.299, 12.752], [4.256, 7.725, 7.566], [8.919, 6.549, 9.47], [1.731, 5.901, 12.326], [6.817, 6.023, 7.942], [5.588, 1.552, 12.744], [7.149, 7.637, 11.558], [6.168, 7.226, 14.017], [5.834, 0.488, 9.333], [9.848, 2.943, 7.741], [9.446, 10.3, 7.979], [4.595, 8.14, 12.085], [4.066, 5.213, 5.563], [0.208, 2.459, 10.68], [5.896, 3.523, 7.595], [5.955, 1.586, 5.669], [10.474, 4.151, 5.452], [6.244, 3.152, 6.049], [1.408, 8.662, 7.802], [2.59, 8.597, 5.561], [10.284, 9.016, 5.84], [8.441, 7.936, 7.339], [7.468, 3.249, 14.027], [9.763, 1.22, 10.34], [6.064, 0.06, 6.283], [7.864, 3.404, 5.862], [1.165, 8.214, 6.269], [2.559, 4.74, 5.115], [1.379, 4.453, 7.618], [7.388, 1.06, 9.266], [2.182, 8.549, 12.565], [1.242, 4.994, 6.066], [0.971, 6.608, 6.098], [2.475, 6.596, 9.084], [6.54, 0.539, 13.523], [8.823, 0.293, 9.393], [3.656, 0.134, 12.048], [6.817, 4.217, 10.062], [9.262, 3.897, 6.527], [3.867, 6.323, 8.356], [2.949, 9.018, 10.03], [5.434, 0.229, 7.783], [4.122, 8.143, 5.968], [0.773, 7.765, 10.523], [6.134, 4.733, 8.656], [9.126, 5.378, 7.169], [7.634, 10.082, 6.126], [3.843, 5.244, 7.162], [3.674, 7.957, 18.396], [5.413, 7.68, 21.732], [5.412, 10.403, 21.539], [10.155, 10.335, 16.508], [8.912, 7.679, 21.731], [7.164, 5.193, 23.493], [0.574, 7.23, 17.983], [9.81, 3.7, 19.558], [8.915, 10.403, 21.539], [0.162, 2.752, 23.543], [8.912, 3.9, 23.12], [9.009, 2.018, 18.858], [8.351, 9.27, 19.658], [3.662, 5.194, 23.494], [8.91, 2.429, 21.731], [3.11, 4.521, 16.932], [3.662, 8.002, 23.546], [7.162, 2.752, 23.549], [8.796, 5.384, 19.064], [1.514, 0.422, 17.341], [7.807, 1.603, 13.935], [8.914, 9.149, 23.122], [0.163, 8.002, 23.545], [0.163, 10.444, 23.496], [9.692, 5.729, 17.16], [1.362, 3.976, 19.736], [0.272, 0.252, 14.683], [9.165, 7.624, 18.922], [7.849, 3.75, 18.028], [0.384, 5.909, 19.73], [1.046, 3.163, 14.876], [0.161, 5.194, 23.494], [1.913, 3.899, 23.12], [5.952, 3.123, 17.06], [4.073, 6.706, 19.86], [8.299, 9.596, 16.101], [7.162, 10.442, 23.496], [1.718, 8.622, 18.984], [3.94, 9.918, 18.758], [8.914, 5.153, 21.536], [3.505, 1.433, 19.966], [1.913, 10.402, 21.539], [5.413, 5.154, 21.538], [5.413, 2.429, 21.733], [5.55, 2.968, 19.127], [5.413, 3.9, 23.12], [7.162, 6.565, 22.02], [3.998, 2.791, 16.615], [7.4, 1.189, 19.929], [0.474, 1.574, 19.853], [1.913, 2.428, 21.731], [0.256, 8.402, 16.466], [3.663, 2.753, 23.546], [3.662, 1.313, 22.022], [5.403, 0.83, 19.293], [7.163, 8.001, 23.548], [1.912, 5.153, 21.537], [1.913, 9.149, 23.121], [6.404, 3.526, 15.155], [3.017, 5.03, 15.023], [0.162, 6.564, 22.019], [5.413, 9.15, 23.122], [0.161, 1.314, 22.021], [1.912, 7.68, 21.729], [3.662, 10.443, 23.497], [1.296, 3.933, 17.705], [6.596, 9.401, 18.884], [2.015, 0.172, 19.194], [8.946, 3.824, 14.429], [7.162, 1.314, 22.022], [3.662, 6.565, 22.02], [5.19, 4.921, 19.46], [9.032, 5.612, 11.547], [9.527, 1.92, 16.914], [4.807, 8.257, 16.795], [6.058, 1.107, 17.395], [3.006, 0.989, 15.006], [8.686, 7.376, 14.927], [10.174, 3.852, 16.321], [5.116, 5.065, 17.442], [9.44, 10.42, 18.587], [2.464, 6.628, 17.356], [10.239, 7.463, 12.979], [2.198, 4.122, 13.293], [7.036, 6.004, 19.829], [10.092, 1.951, 13.919], [6.336, 9.641, 16.62], [3.235, 4.332, 19.232], [3.606, 7.408, 14.697], [5.518, 5.699, 11.976]]}, "run_times": ["melt and quench of 2 cells with the learned potential PET-MAD, 64 runs (162 atoms): 2,210 to 11,181 s each on 4 vCPUs (AMD EPYC, Intel Xeon).", "r²SCAN relaxation, 127 runs (162 atoms): 112 to 1,257 s each on 16 vCPUs (AMD EPYC, Intel Xeon).", "HSE06 single point, 4 runs (162 atoms): 539 to 985 s each on 16 vCPUs (AMD EPYC, Intel Xeon)."]}